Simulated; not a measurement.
{"formula": "VCuAu", "space_group": "P4/nmm", "property": "a calculation that gave no result", "of": {"calculation": "the spins' linear response", "settings": {"transition": "Néel", "functional": "r2SCAN"}}, "method": {"name": "the spins' linear response, for the crystal as relaxed in r²SCAN", "program": "dft"}, "caution": "The crystal's structure or ground state is in some doubt; see the notes after the results.", "structure": {"origin_choice": 2, "cell": {"a": 2.708, "c": 11.702}, "sites": [["V", "2c", 0.25, 0.25, 0.0857], ["Cu", "2c", 0.25, 0.25, 0.4317], ["Au", "2c", 0.25, 0.25, 0.7366]], "relaxed_in": "r²SCAN", "starting_structure": "a calculated one from the Alexandria database"}, "ground_state": {"method": "r²SCAN", "program": "dft", "energy_above_hull_meV_per_atom": 80, "magnetic_order": "antiferromagnetic"}, "notes_on_the_results": {"notes": ["The calculation in r²SCAN gave no ordering temperature. The response couldn't be completed, as happens where a moment dies on the finer mesh or the state is unstable, so there are no values.", "The remaining notes are on the crystal's structure and ground state.", "Only some starts reach its moments, and DFT often gives such a metal moments that the real one lacks, so this one's may not be real.", "In its magnetic order, a distortion strains the crystal by up to 0.5%, which is averaged out in the structure that is given."]}, "run_times": {"this_calculation": ["r²SCAN single point (12 atoms, 100 k-points, spin-polarised, light settings): 14 s on 4 vCPUs (AMD EPYC).", "r²SCAN single point with exchange couplings, stopped by an error (12 atoms, 486 k-points, spin-polarised): 1.8 min on 16 vCPUs (AMD EPYC).", "Together these used 30 vCPU-minutes."]}}